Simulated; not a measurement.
{"formula": "Ti3AlC2", "space_group": "P6_3/mmc", "property": "sound speeds, the Debye temperature, and rough estimates of the thermal conductivity", "method": {"name": "Christoffel's equation for sound, starting from the crystal as relaxed in MS2", "program": "VASP 6.6.1", "run_in": "MS2", "by_quantity": ["Debye temperature, longitudinal speed of sound, transverse speed of sound: MS2, from the elastic constants"], "in_general": "The elastic constants, from strained cells in the ground state's own method, give the speeds and the Debye temperature. Cahill's model gives the conductivity of a glass, and Slack's formula a rough one for the crystal, with no scattering calculated and the anharmonicity guessed from Poisson's ratio. In our test on 51 measured crystals, with r²SCAN's elastic constants, Slack's was typically off by a factor of 2.6, either way. The ground state's own program gives the stresses. Our own scripts fit the elastic constants to them, and apply the published formulas."}, "structure": {"cell": {"a": 3.067, "c": 18.583}, "sites": [["Ti", "2a", 0, 0, 0], ["Ti", "4f", "1/3", "2/3", 0.1272], ["Al", "2b", 0, 0, 0.25], ["C", "4f", "1/3", "2/3", 0.5693]], "relaxed_in": "MS2", "starting_structure": "a calculated one from the Materials Project"}, "values": {"longitudinal_sound_speed_of_a_polycrystal_in_km/s": 9.12, "shear_sound_speed_of_a_polycrystal_in_km/s": 5.72, "Debye_mean_of_the_sound_speeds_in_km/s": 6.3, "highest_sound_speed_in_any_direction_in_km/s": 9.45, "lowest_sound_speed_in_any_direction_in_km/s": 5.55, "acoustic_impedance_of_a_polycrystal_in_MRayl": 38.9, "Debye_temperature_from_the_elastic_constants_in_K": 805, "least_lattice_thermal_conductivity_at_300_K_by_Cahill's_model_in_W/(m_K)": 1.48, "lattice_thermal_conductivity_at_300_K_by_Slack's_formula_in_W/(m_K)": null}, "notes_on_the_results": {"notes": ["Sound, from the elastic constants by VASP's MS2: in a polycrystal 9.12 km/s lengthwise and 5.72 in shear, from a bulk modulus of 169 GPa, a shear modulus of 140 GPa and a density of 4.27 g/cm³. Its acoustic impedance is 38.9 MRayl.", "The three waves' speeds in km/s are 9.45, 5.96 and 5.55 along a; 8.64, 5.55 and 5.55 along c. Over all directions they range from 5.55 to 9.45.", "Debye temperature: 805 K, from a mean speed of 6.30 km/s, which is over the single crystal's directions and weights the slowest waves most.", "Cahill's model gives 1.48 W/(m K) at 300 K for the conductivity that its lattice would have as a glass, which is roughly the least that it could have.", "In MS2 it is a metal, whose electrons carry and scatter heat, so Slack's estimate is left out."]}, "run_times": {"this_calculation": ["The learned potential PET-OMat, finite-difference Hessian to precondition DFT's relaxation, 4 runs (12 atoms): 13 to 15 s each on 4 vCPUs (AMD EPYC), summing to 56 s.", "VASP, MS2 relaxation in a fixed cell for the elastic constants, 2 runs (12 atoms, 1,444 k-points, 3 steps): 11 to 14 min each on 16 vCPUs (AMD EPYC).", "VASP, MS2 relaxation in a fixed cell for the elastic constants, 2 runs (12 atoms, 1,444 k-points, 3 steps): 28 to 40 min each on 32 vCPUs.", "Together these used 43 vCPU-hours."]}}